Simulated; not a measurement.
{"title": "NH₃ forming from NH₂ and a neighbouring NH, on bare GaN(10-10) (after 3 HCl)", "sort": "an anion's removal by a neighbour's proton", "process": "chemical etching, by neutral molecules or atoms in a vacuum, with no ions, light or solvent", "equation": "*NH₂ + *NH → *N + NH₃(g)", "notation": "A star marks an atom that is bound to the rest of the solid, a dot a dangling bond, and (g) one molecule or atom in the gas.", "surface": "bare GaN(10-10). The surface had already been through *Ga + *N + HCl(g) → *Ga–Cl + *N–H. Then came *Ga + *NH + HCl(g) → *Ga–Cl + *NH–H. Then came *Ga + *N + HCl(g) → *Ga–Cl + *N–H. Each earlier step gave the lowest such product that a search found, whatever its barrier. Their halogens were then tried in other places nearby, which gave no form over 0.1 eV lower.", "series": [{"series": "An anion takes a neighbour's proton and leaves (the earlier steps: 3 × HCl)", "what_changes": "the surface and its site", "here": "bare GaN(10-10); NH₂"}], "method": {"slab": "The slab was cut from the bulk crystal, with 4 bilayers and a bare, relaxed back. The lowest 2 are held. For this record DFT relaxed all but the 48 held atoms of the slab's 102 (Ga₄₈N₄₈H₃Cl₃), in a periodic cell of 10.85 by 10.35 Å at 118° (0.99 nm²) that is 25 Å high. The cell's sides and the held atoms' places were set beforehand, with our DFT code, another plane-wave PAW code.", "dft": "Plane-wave PAW DFT in VASP 6.6.1, with a cutoff of 500 eV, the Γ point alone, Gaussian smearing of 0.01 eV and a dipole correction. Each gas is one molecule in a box, at the same cutoff. The PAW datasets are VASP's Cl_h, Ga_d, H_GW and N_GW_new, whose projectors are applied in real space on slabs. Structures were converged on r²SCAN+rVV10's own forces, to 0.03 eV/Å unless a doubt says otherwise, by our optimiser, in which a learned potential only chooses the next point. Each energy is then a single point from a fresh start, with its total moment held at a whole number. Where a closed shell on a slab had orbitals that polarise easily, or a narrow gap, a start with opposed moments was tried too, and a triplet if that won, if the gap was narrow or, in r²SCAN+rVV10, if one atom had filled and empty levels close together. A molecule with a small gap was tried at other total moments. Other methods began from r²SCAN+rVV10's moments, and on a slab kept an open shell's total. The lowest state is given, and that search can miss a lower one. The values in HSE06-D3(BJ), rev-vdW-DF2 and RPBE are such single points on r²SCAN+rVV10's structures, and not those methods' own minima or saddles. RPBE has no dispersion term, so can put a state that dispersion binds, as it does a large adsorbed molecule, far too high. Short launches in RPBE start each run, seed its spins, and print the charges of r²SCAN+rVV10's orbitals, which they then hold still. Their energies and forces, of which VASP can warn, aren't used. HSE06's exact exchange is on VASP's coarser grid (PRECFOCK = Fast), which by an estimate puts about 1% of such cases off by 0.02 to 0.05 eV, or over 10% of a small value.", "search": "Paths were searched with the potential PET-MAD (PET-MAD-S 1.6, learned from r²SCAN without spin), with D3(BJ) added. From 1 choice of reacting atoms it relaxed 95 poses with the bonds half made, tried to climb from 1 of them to saddles, and drove the bonds from 10 other starts, and found 11 paths, repeats included. 2 of the lowest paths were then tried in DFT. The record gives the lowest, preferring those without side reactions. Each saddle has a negative curvature in DFT, and was followed down on both sides. A lower path, or another reaction altogether, may exist. Beside those counts, a second search from 21 new starts, with another learned potential, offered DFT one further path. The path that is given came from it. The lowest product was also sought by a second search, from new starts.", "zero_point_terms": "They are harmonic, from the vibrations of 14 atoms at and around the reacting bonds, with all the others held. DFT's are from central differences of 0.03 Å, which soften the turning of an X–H, so that a free H₂'s or HF's reads up to about 200i cm⁻¹. "}, "known_errors": ["This sort of step hasn't been checked against measurements. Where 17 saddles from the same search were set against experiments, mostly for small molecules on silicon and metals, r²SCAN+rVV10's energy from the gas was off by 0.38 eV on average (70% of their mean size), and too low in 16. These checks, and any counts of repeated searches, are from calculations in our DFT code, another code. The quickest 26 of 28 steps that were searched afresh in both codes had the same sort of outcome, though in one a search found only a part of the path. Their r²SCAN+rVV10 barriers and other energies differed by a mean 0.018 eV (under 2%), and by at most 0.05 eV but for two reaction energies (0.13 and 0.28 eV), whose searches probably found different products. The other 2 weren't compared.", "In a random 44 steps with a whole barrier, a harder search from another seed moved that by a mean 0.04 eV (3%), and lowered no highest saddle by over 0.05 eV, but in two it found only a barrier 0.3 or 0.5 eV (5 or 48%) higher. Of eight with a partial or stray path, it lowered one by 1.05 eV (75% of those barriers' mean). Of 11 with no barrier, it gave a saddle in one. ", "Energies are electronic ones, extrapolated to no smearing, with no zero-point, thermal or entropy terms and no spin–orbit coupling. They hold for this slab and coverage, and the slab's size wasn't varied for this case.", "A surface that earlier steps prepared may not be in its lowest form. "], "reacting_bonds": {"mechanism_searched": "A proton moves from NH to NH₂, which leaves as NH₃.", "site_and_mechanism": "directly", "bonds_to_form": ["N91–H102"], "bonds_to_break": ["N93–H102"], "bonds_free_to_break_or_stay": ["N91–Ga74", "N91–Ga76"]}, "outcome": "One saddle was found on the path. The step's largest rise is from the surface before the step to the products apart.", "values": [{"quantity": "barrier", "definition": "The energy of the saddle less that of the surface before the step.", "eV": {"r²SCAN+rVV10": 3.23, "HSE06-D3(BJ)": 3.36, "rev-vdW-DF2": 3.01, "RPBE": 2.92}, "agreement": "The slab's 3 methods with dispersion span 0.35 eV, or 11% of r²SCAN+rVV10's value.", "zero_point_term_to_add_eV": {"r²SCAN+rVV10": -0.18}}, {"quantity": "reverse barrier", "definition": "The energy of the saddle less that of the path's end.", "eV": {"r²SCAN+rVV10": 0.62, "HSE06-D3(BJ)": 0.65, "rev-vdW-DF2": 0.57, "RPBE": 0.61}, "agreement": "The slab's 3 methods with dispersion span 0.08 eV, or 13% of r²SCAN+rVV10's value.", "zero_point_term_to_add_eV": {"r²SCAN+rVV10": -0.15}}, {"quantity": "largest rise", "definition": "Each method's own largest rise from one state to a later one, between the reactants and the products, among the states that it calculated. In r²SCAN+rVV10 it's from the surface before the step to the products apart. In r²SCAN+rVV10 its surface after the step lies 1.03 eV above the lowest product found, so a better way to the gas may need up to that much less.", "eV": {"r²SCAN+rVV10": 4.16, "HSE06-D3(BJ)": 4.23, "rev-vdW-DF2": 3.75, "RPBE": 2.92}, "agreement": "The slab's 3 methods with dispersion span 0.48 eV, or 12% of r²SCAN+rVV10's value.", "zero_point_term_to_add_eV": {"r²SCAN+rVV10": -0.16}}, {"quantity": "reaction energy", "definition": "The energy of the products apart less that of the surface before the step. It's negative where the step releases energy. The surface after was relaxed from this path's end, and may not be in its lowest form.", "eV": {"r²SCAN+rVV10": 4.16, "HSE06-D3(BJ)": 4.23, "rev-vdW-DF2": 3.75, "RPBE": 2.86}, "agreement": "The slab's 3 methods with dispersion agree on the sign, and span 0.48 eV, or 12% of r²SCAN+rVV10's value. RPBE, without dispersion, has the same sign as r²SCAN+rVV10.", "zero_point_term_to_add_eV": {"r²SCAN+rVV10": -0.16}}, {"quantity": "reaction energy to the lowest product found", "definition": "The same equation's energy, to the lowest product of a separate search over sites and conformers, which a learned potential proposed and DFT relaxed. No path to that product was calculated. This case's series take this value. Its route or site: directly. In it Ga74 is bonded to N96, N80, N67 and Cl101; Ga76 is bonded to N93, N82, N69 and Cl101; N93 is bonded to Ga87, Ga76 and Ga78. The lowest product also has Ga74–Cl101 and Ga76–Cl101 formed, and Ga87–Cl101 parted, which its energy includes.", "eV": {"r²SCAN+rVV10": 3.13, "HSE06-D3(BJ)": 3.14, "rev-vdW-DF2": 2.87, "RPBE": 2.39}, "agreement": "The slab's 3 methods with dispersion agree on the sign, and span 0.27 eV, or 9% of r²SCAN+rVV10's value. RPBE, without dispersion, has the same sign as r²SCAN+rVV10."}, {"quantity": "reaction energy before anything leaves", "definition": "The energy of the path's end less that of the surface before the step.", "eV": {"r²SCAN+rVV10": 2.61, "HSE06-D3(BJ)": 2.71, "rev-vdW-DF2": 2.44, "RPBE": 2.31}, "agreement": "The slab's 3 methods with dispersion agree on the sign, and span 0.27 eV, or 10% of r²SCAN+rVV10's value. RPBE, without dispersion, has the same sign as r²SCAN+rVV10.", "zero_point_term_to_add_eV": {"r²SCAN+rVV10": -0.04}}, {"quantity": "desorption energy of what leaves", "definition": "The energy of the products apart less that of the path's end. It includes the surface's relaxation afterwards, and no barrier to it was searched for. In r²SCAN+rVV10 its surface after the step lies 1.03 eV above the lowest product found, so a better way to the gas may need up to that much less.", "eV": {"r²SCAN+rVV10": 1.55, "HSE06-D3(BJ)": 1.53, "rev-vdW-DF2": 1.32, "RPBE": 0.55}, "agreement": "The slab's 3 methods with dispersion agree on the sign, and span 0.23 eV, or 15% of r²SCAN+rVV10's value. RPBE, without dispersion, has the same sign as r²SCAN+rVV10.", "zero_point_term_to_add_eV": {"r²SCAN+rVV10": -0.12}}], "rate_constants": {"about": "log₁₀ of rates in s⁻¹ over one saddle at one site, by harmonic transition-state theory. Each takes its method's energies, and r²SCAN+rVV10's quantum vibrations of the atoms that the zero-point terms cover, with those under 50 cm⁻¹ raised to that. The spread is that of the methods with dispersion. It isn't the whole error, since tunnelling, other paths, anharmonic motion and the other atoms' entropy are left out. None is given where a barrier is too low for the theory, or from a molecule that the method binds by under 3kT. They haven't been checked against measurements, and aren't rates of growth or etching.", "tables": [{"of": "From the surface before the step over the saddle. The products lie above this saddle, so the whole step can be far slower.", "rates": [{"celsius": 25, "log10_per_second": {"r²SCAN+rVV10": -38.4, "HSE06-D3(BJ)": -40.5, "rev-vdW-DF2": -34.6, "RPBE": -33.2}, "spread_in_decades": 5.9}, {"celsius": 250, "log10_per_second": {"r²SCAN+rVV10": -15.9, "HSE06-D3(BJ)": -17.1, "rev-vdW-DF2": -13.7, "RPBE": -12.9}, "spread_in_decades": 3.4}, {"celsius": 600, "log10_per_second": {"r²SCAN+rVV10": -3.9, "HSE06-D3(BJ)": -4.6, "rev-vdW-DF2": -2.6, "RPBE": -2.1}, "spread_in_decades": 2.0}]}, {"of": "Backwards from the path's end over the saddle.", "rates": [{"celsius": 25, "log10_per_second": {"r²SCAN+rVV10": 4.5, "HSE06-D3(BJ)": 4.1, "rev-vdW-DF2": 5.4, "RPBE": 4.7}, "spread_in_decades": 1.3}, {"celsius": 250, "log10_per_second": {"r²SCAN+rVV10": 8.1, "HSE06-D3(BJ)": 7.8, "rev-vdW-DF2": 8.6, "RPBE": 8.2}, "spread_in_decades": 0.8}, {"celsius": 600, "log10_per_second": {"r²SCAN+rVV10": 10.0, "HSE06-D3(BJ)": 9.8, "rev-vdW-DF2": 10.3, "RPBE": 10.1}, "spread_in_decades": 0.5}]}]}, "states": {"about": "All of these are r²SCAN+rVV10's, unless a key names another method. An atom's number is its place in the cell, and a bonded neighbour is any atom within about 1.3 times the sum of the covalent radii, which at a saddle can be a mere contact. Energies count from the surface before the step, with any arriving gas far away. An imaginary wavenumber is from DFT's curvature along a direction that the optimiser's model gave, so its size is roughly a lower limit. Stiff vibrations are the harmonic ones above 1300 cm⁻¹, of the atoms around the reacting bonds alone. A slab's gap and edges are those of the whole thin slab at its k-points, surface states and underside included, so they aren't the material's own. Where a molecule has no bound empty level, its LUMO is a state of its box. The dipole is the whole cell's, and is positive where its positive end is on top. Bader's charges are from VASP's smooth valence density, in basins that critic2 found, and in tests lay up to 0.23 e from those of our DFT code (about 6% of Si's, and 10% of H's). ", "in_order": [{"state": "the surface before the step", "is": "a minimum", "energy_eV": 0.0, "lengths_Å": {"N91–H102": 3.28, "N93–H102": 1.02, "N91–Ga74": 1.95, "N91–Ga76": 1.93}, "stiff_vibrations_per_cm": [1580, 3249, 3420, 3429], "bonded_neighbours_Å": {"Ga74": "N96 1.87, N80 1.95, N91 1.95, N67 1.98", "Ga76": "N93 1.92, N91 1.93, N69 1.94, N82 1.94", "N91": "H98 1.02, H100 1.03, Ga76 1.93, Ga74 1.95", "N93": "H102 1.02, Ga76 1.92, Ga78 1.94, Ga87 1.97", "H102": "N93 1.02"}, "bader_charges_e": {"Ga74": 1.64, "Ga76": 1.66, "N91": -1.44, "N93": -1.52, "H102": 0.45}, "gap_eV": {"r²SCAN+rVV10": 2.08, "HSE06-D3(BJ)": 2.99}, "band_edges_from_the_vacuum_eV": {"r²SCAN+rVV10": {"highest_filled": -6.98, "lowest_empty": -4.9}, "HSE06-D3(BJ)": {"highest_filled": -7.52, "lowest_empty": -4.53}}, "dipole_e_Å": -0.6}, {"state": "the path's start", "is": "a minimum", "energy_eV": 0.0, "lengths_Å": {"N91–H102": 3.27, "N93–H102": 1.02, "N91–Ga74": 1.95, "N91–Ga76": 1.93}}, {"state": "the saddle", "is": "a saddle", "energy_eV": 3.23, "lengths_Å": {"N91–H102": 1.32, "N93–H102": 1.43, "N91–Ga74": 2.72, "N91–Ga76": 2.0}, "angles_deg": {"N93–H102–N91": 140, "Ga74–N91–H102": 155, "Ga76–N91–H102": 66}, "imaginary_wavenumber_per_cm": 1573, "stiff_vibrations_per_cm": [1444, 1554, 1646, 3271, 3388], "bonded_neighbours_Å": {"Ga74": "N96 1.85, N80 1.91, N67 1.95", "Ga76": "N93 1.89, N69 1.89, N82 1.93, N91 2.00, H102 1.91", "N91": "H98 1.02, H100 1.03, H102 1.32, Ga76 2.00", "N93": "Ga76 1.89, Ga78 1.91, Ga87 1.92", "H102": "N91 1.32, Ga76 1.91"}, "bader_charges_e": {"Ga74": 1.54, "Ga76": 1.62, "N91": -1.45, "N93": -1.57, "H102": 0.46}, "gap_eV": {"r²SCAN+rVV10": 1.98, "HSE06-D3(BJ)": 2.87}, "dipole_e_Å": -0.72}, {"state": "the path's end", "is": "a minimum", "energy_eV": 2.61, "lengths_Å": {"N91–H102": 1.03, "N93–H102": 2.44, "N91–Ga74": 2.87, "N91–Ga76": 2.1}, "stiff_vibrations_per_cm": [1365, 1603, 1640, 3128, 3341, 3388], "bonded_neighbours_Å": {"Ga74": "N96 1.83, N80 1.89, N67 1.91", "Ga76": "N93 1.84, N82 1.95, N69 1.95, N91 2.10", "N91": "H98 1.02, H102 1.03, H100 1.04, Ga76 2.10", "N93": "Ga76 1.84, Ga78 1.86, Ga87 1.88", "H102": "N91 1.03"}, "bader_charges_e": {"Ga74": 1.52, "Ga76": 1.61, "N91": -1.39, "N93": -1.58, "H102": 0.49}, "gap_eV": {"r²SCAN+rVV10": 1.73, "HSE06-D3(BJ)": 2.61}, "dipole_e_Å": -0.66}, {"state": "the surface after the step", "is": "a minimum", "bonded_neighbours_Å": {"Ga74": "N96 1.83, N80 1.89, N67 1.92", "Ga76": "N93 1.80, N82 1.90, N69 1.92", "N93": "Ga76 1.80, Ga78 1.89, Ga87 1.89"}, "bader_charges_e": {"Ga74": 1.5, "Ga76": 1.49, "N93": -1.52}, "gap_eV": {"r²SCAN+rVV10": 1.75, "HSE06-D3(BJ)": 2.65}, "band_edges_from_the_vacuum_eV": {"r²SCAN+rVV10": {"highest_filled": -7.3, "lowest_empty": -5.56}, "HSE06-D3(BJ)": {"highest_filled": -7.85, "lowest_empty": -5.2}}, "dipole_e_Å": -0.87}, {"state": "the leaving gas", "is": "a molecule of NH₃", "lengths_Å": {"N91–H102": 1.01}, "stiff_vibrations_per_cm": [1662, 1665, 3448, 3570, 3573], "bonded_neighbours_Å": {"N91": "H102 1.01, H100 1.01, H98 1.01", "H102": "N91 1.01"}, "bader_charges_e": {"N91": -1.23, "H102": 0.41}, "homo_lumo_gap_eV": {"r²SCAN+rVV10": 6.21, "HSE06-D3(BJ)": 6.75}}]}, "structures": {"about": "Positions in Å of the reacting groups and the atoms that hold them, with the vacuum along +z. The minima and saddles are r²SCAN+rVV10's. The slab is periodic in its plane, so two bonded atoms may be printed a cell apart.", "the path's start": "N67 -4.62 8.57 12.44; N69 -1.86 10.06 12.44; Ga74 -5.01 9.14 14.30; Ga76 -2.18 10.68 14.25; Ga78 0.68 12.14 14.29; N80 -5.87 10.89 14.28; N82 -3.14 12.36 14.25; Ga87 0.48 9.08 15.21; N91 -3.37 9.55 15.27; N93 -0.47 10.80 15.11; N96 -6.02 7.80 15.14; H98 -2.95 8.74 15.72; H100 -3.68 10.11 16.08; H102 -0.58 11.06 16.10", "the saddle": "N67 -4.61 8.57 12.45; N69 -1.87 10.04 12.37; Ga74 -5.07 9.14 14.26; Ga76 -2.15 10.73 14.11; Ga78 0.63 12.08 14.41; N80 -5.85 10.88 14.28; N82 -3.16 12.37 14.23; Ga87 0.44 9.14 15.23; N91 -2.87 9.80 15.72; N93 -0.56 10.78 15.14; N96 -5.97 7.81 15.18; H98 -2.82 8.85 16.10; H100 -3.49 10.32 16.34; H102 -1.67 10.30 15.90", "the path's end": "N67 -4.62 8.56 12.40; N69 -1.89 10.04 12.45; Ga74 -5.23 9.11 14.13; Ga76 -2.09 10.70 14.28; Ga78 0.65 12.09 14.35; N80 -5.86 10.89 14.26; N82 -3.16 12.33 14.27; Ga87 0.43 9.17 15.25; N91 -3.00 9.65 15.85; N93 -0.46 10.83 15.12; N96 -5.98 7.80 15.17; H98 -3.42 8.72 15.97; H100 -3.61 10.29 16.39; H102 -2.14 9.61 16.41"}, "run_times": ["search for the lowest product with the learned potential PET-MAD and D3(BJ), 4 runs (98 to 102 atoms): 128 to 387 s each on 16 vCPUs (AMD EPYC).", "r²SCAN+rVV10 relaxation in VASP, with the learned potential PET-MAD choosing the steps, 3 runs (96 to 98 atoms): 570 to 798 s each on 16 vCPUs (AMD EPYC, Intel Xeon).", "r²SCAN+rVV10 single point in VASP, after a rough start in RPBE, 18 runs (96 to 102 atoms): 282 to 2,712 s each on 32 vCPUs (AMD EPYC, Intel Xeon).", "r²SCAN+rVV10 relaxation of a molecule in VASP, with the learned potential PET-MAD choosing the steps, 3 runs (2 to 4 atoms): 57 to 80 s each on 8 vCPUs (AMD EPYC).", "r²SCAN+rVV10 single point of a molecule in VASP, after a rough start in RPBE, 3 runs (2 to 4 atoms): 91 to 110 s each on 8 vCPUs (AMD EPYC, Intel Xeon).", "r²SCAN+rVV10 relaxation in VASP, with the learned potential PET-MAD choosing the steps, 11 runs (98 to 102 atoms): 279 to 973 s each on 32 vCPUs (AMD EPYC, Intel Xeon).", "relaxations with the learned potential PET-MAD and D3(BJ), 3 runs (98 to 102 atoms): 219 to 619 s each on 8 vCPUs (AMD EPYC).", "search for the step's paths with the learned potential PET-MAD and D3(BJ) (102 atoms): 432 s on 16 vCPUs (AMD EPYC).", "starts for a second search with the learned potential PET-MAD and D3(BJ) (102 atoms): 295 s on 8 vCPUs (AMD EPYC).", "searches for saddles and their ends with a learned potential, and not DFT (102 atoms): 10 s on one shared H100.", "single points on a second search's paths with the learned potential PET-MAD and D3(BJ) (102 atoms): 33 s on 4 vCPUs (Intel Xeon).", "r²SCAN+rVV10 search for saddles and their ends in VASP, with the learned potential PET-MAD choosing the steps (102 atoms): 6,123 s on 32 vCPUs (AMD EPYC).", "first guesses at the step's saddles with the learned potential PET-MAD and D3(BJ) (102 atoms): 175 s on 16 vCPUs (Intel Xeon).", "relaxations with a learned potential, and not DFT (98 atoms): 6 s on one shared H100.", "checks of the proposed structures with the learned potential PET-MAD and D3(BJ) (102 atoms): 48 s on 8 vCPUs (AMD EPYC).", "rev-vdW-DF2 single point in VASP, after a rough start in RPBE, 5 runs (98 to 102 atoms): 292 to 392 s each on 16 vCPUs (AMD EPYC, Intel Xeon).", "RPBE single point in VASP, after a rough start in RPBE, 5 runs (98 to 102 atoms): 175 to 326 s each on 16 vCPUs (AMD EPYC).", "HSE06-D3(BJ) single point in VASP, after a rough start in RPBE, 5 runs (98 to 102 atoms): 443 to 1,253 s each on 32 vCPUs (AMD EPYC, Intel Xeon).", "rev-vdW-DF2 single point of a molecule in VASP, after a rough start in RPBE (4 atoms): 39 s on 8 vCPUs (AMD EPYC).", "RPBE single point of a molecule in VASP, after a rough start in RPBE (4 atoms): 21 s on 8 vCPUs (AMD EPYC).", "HSE06-D3(BJ) single point of a molecule in VASP, after a rough start in RPBE (4 atoms): 33 s on 8 vCPUs (AMD EPYC).", "r²SCAN+rVV10 force constants by finite differences in VASP, 4 runs (98 to 102 atoms): 5,154 to 13,555 s each on 32 vCPUs (AMD EPYC, Intel Xeon).", "r²SCAN+rVV10 force constants by finite differences in VASP (4 atoms): 587 s on 8 vCPUs (Intel Xeon)."]}